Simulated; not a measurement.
{"formula": "WO2", "space_group": "P2_1/c", "property": "effective masses", "method": {"name": "r²SCAN+U without spin–orbit coupling or phonons, as the bare bands' conductivity masses, averaged over each edge's carriers at 300 K", "program": "The DFT code and BoltzTraP2 26.3.1", "known_error": "We have no test on magnets, whose masses depend strongly on the functional and the U."}, "notes": ["A carrier's mass is the harmonic mean over directions.", "The distance to the next band is the least at one k-point, among the states within 0.1 eV of the edge.", "Spin–orbit coupling on its heavy atoms can change the masses markedly.", "The moments are held in their order, which a real crystal may have lost at 300 K. Another order, even of nearly the same energy, can halve or double a heavy mass.", "These masses can depend strongly on the U, and with the same U two codes differed by a quarter in one of our tests. Real carriers in such a crystal may hop as small polarons, which are left out.", "The remaining notes are on the crystal's structure and ground state.", "A real form can lie above another if it is made at high pressure or temperature. DFT can also misrank two forms, as r²SCAN puts rutile above anatase, and hcp Co above bcc.", "The gap in r²SCAN+U may be too narrow, but a U on Mo or W can also open a gap in a crystal that is really a metal.", "The magnetic orders were compared without spin–orbit coupling, which is strong on W, and can change which is lowest.", "r²SCAN+U can choose the wrong magnetic order, or give one to a crystal that really has none.", "A U can give moments to a compound with one d electron that really has none, as it does the metal SrVO₃, and VO₂, whose ions really pair."], "caution": "The crystal's structure or ground state is in some doubt; see the notes after the results.", "structure": {"cell": {"a": 5.747, "b": 4.896, "c": 5.686, "beta": 121.09}, "sites": [["W", "4e", 0.2359, 0.0082, 0.0148], ["O", "4e", 0.1076, 0.7168, 0.7311], ["O", "4e", 0.3938, 0.1987, 0.8015]], "relaxed_in": "r²SCAN+U (U = 3 eV on W)", "starting_structure": "a calculated one from the Open Quantum Materials Database"}, "values": {"electron_mass_mₑ": 1.6, "electron_masses_by_direction_mₑ": {"along b": 0.69, "at 12° from the normal to the ab plane": 2.6, "at 12° from a": 11}, "electron_density_of_states_mass_mₑ": 3.2, "effective_density_of_conduction_states_at_300_K_per_cm3": 1.5e+20, "distance_to_the_next_conduction_band_of_its_spin_eV": 0.5, "hole_mass_mₑ": 1.2, "hole_masses_by_direction_mₑ": {"at 4° from c": 0.78, "along b": 0.83, "at 4° from the normal to the bc plane": 9.8}, "hole_density_of_states_mass_mₑ": 2.2, "effective_density_of_valence_states_at_300_K_per_cm3": 8.5e+19, "distance_to_the_next_valence_band_of_its_spin_eV": 0.0}, "ground_state": {"method": "r²SCAN+U", "program": "dft", "energy_above_hull_meV_per_atom": 10, "magnetic_order": "antiferromagnetic", "kind_of_order_is_decided_in_this_method": false}, "notes_on_the_results": {"notes": ["The magnetic cell is twice as large as the crystal's primitive cell. That folds the bands, so the next band can be the same one, brought from another wavevector.", "The remaining notes are on the crystal's structure and ground state.", "The crystal lies 10 meV per atom above another structure of this formula, one from the Materials Project in space group P4_2/mnm.", "One compound that might be among its lowest competing phases, W₈O₂₁ (from the Materials Project, space group Pbam, with 116 atoms in its primitive cell), went uncalculated, so the energy above the hull may be too low.", "The lowest calculated mixture of competing phases rests on the fitted energy of W, with which that metal's compounds are usually off by 0.1 eV for each of its atoms, and seldom by over 0.3. Alloys and other metal-rich compounds of W are left out in r²SCAN+U, and one of them might lower the mixture.", "The magnetic order is undecided, since a last start reached a state below the one that is given, and no other orders were tried there.", "Relaxed from the opposed order's symmetrised structure, with the net moment held at 8 μB in the primitive cell, the crystal reaches a state with parallel spins that lies 29 meV per W below the state that is given.", "A U works against bonds between atoms of Mo or W, and favours moments in their place: in our tests with r²SCAN, it removed the pairs of MoO₂'s measured structure, and took the real La₂Mo₂O₇ from 9 to 67 meV per atom above the hull. This crystal has such bonds, so its energy above the hull is probably too high. Here such atoms have moments and lie near enough to bond, so those moments, the structure and any gap may be false."]}, "run_times": {"this_property": ["r²SCAN+U single point with band energies, 7 runs (24 atoms, 144 k-points, spin-polarised): from 9 s (bands at 2 k-points) to 50 s (bands at 320 k-points) on 16 vCPUs (AMD EPYC), summing to 3.8 min.", "BoltzTraP2, band interpolation and Boltzmann transport (24 atoms, 12 bands, 554 irreducible k-points): 29 s on 4 vCPUs (AMD EPYC).", "Together these used 62 vCPU-minutes."]}}